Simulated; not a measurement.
{"formula": "Lu(TeO3)F", "space_group": "P2_1/m", "property": "refractive index and optical absorption", "method": {"name": "r²SCAN by independent particles, moved to HSE06's gap, without excitons, local fields, phonons or spin–orbit coupling", "program": "dft", "known_error": "In our tests on 54 crystals with direct gaps over 1.2 eV, it missed the refractive index measured below the gap by 3% on average, while Abbe numbers were about a quarter too high, and absorption near the edge was often only half the measured."}, "notes": ["Local fields, which are strong in a molecule or a molecular ion, would lower the index most along its bonds, and can halve the birefringence. If p, d or f levels of Te form a band edge, spin–orbit coupling mixes them, which can brighten a weak or forbidden transition, though not one that parity forbids, and can shrink the spread between polarisations.", "r²SCAN puts lutetium's filled 4f level too high, so it may form the valence top here or mix into it, where a real crystal's doesn't.", "Coordinates of k are in the reciprocal axes of the conventional cell.", "The remaining notes are on the crystal's structure and ground state.", "The gap in r²SCAN is typically 20 to 30% too narrow, by our tests."], "values": {"refractive_index_at_long_wavelengths": 1.8, "electronic_permittivity": 3.25, "refractive_index_at_589_nm": 1.84, "refractive_index_at_589_nm_by_polarisation": {"nearly perpendicular to the bc plane": 1.73, "along b": 1.85, "at 4° from c": 1.92}, "birefringence_at_long_wavelengths": 0.177, "birefringence_at_589_nm": 0.194, "abbe_number": 34, "onset_of_direct_absorption_at_1_per_μm_eV": 4.57, "onset_above_band_gap_eV": 0.09, "onset_of_direct_absorption_at_10_per_μm_eV": 5.33, "direct_absorption_at_589_nm_per_μm": 0, "efficiency_of_an_ideal_solar_cell_0.5_μm_thick_by_direct_absorption_percent": 0.0}, "structure": {"cell": {"a": 4.324, "b": 6.961, "c": 6.717, "beta": 92.51}, "sites": [["Lu", "2e", 0.0379, 0.25, 0.1181], ["Te", "2e", 0.7915, 0.25, 0.6449], ["O", "2e", 0.0777, 0.25, 0.4495], ["O", "4f", 0.038, 0.5666, 0.1767], ["F", "2e", 0.5353, 0.25, 0.1192]], "relaxed_in": "r²SCAN", "starting_structure": "a calculated one, made by putting other elements into a structure from the Materials Project or the Crystallography Open Database and relaxing it with the learned potential PET-OMat"}, "ground_state": {"method": "r²SCAN", "program": "dft", "energy_above_hull_meV_per_atom": 18, "magnetic_order": "none"}, "notes_on_the_results": {"notes": ["Every transition is moved up by 0.91 eV, which makes the least direct gap 4.57 eV, as in HSE06. The band gap in HSE06 is 4.48 eV, and without phonons nothing is absorbed between the two.", "The transition across r²SCAN's least direct gap, at the zone-boundary point k = (0.5, 0, −0.5), is weak: its Kane energy 2|p|²/m is 0.35 eV, as a mean over polarisations. The first transition at that point whose mean Kane energy is 1 eV or more lies 2.10 eV higher.", "Some polarisation reaches 1 per μm at 4.57 eV, and at 4.99 eV all of them do, a spread of 0.42 eV. The first polarisation lies along b and the last along a, 90° apart.", "Up to 12 eV, the mean ε₂, smoothed by 0.1 eV, has peaks of 4.0 at 6.8 eV and 4.1 at 9.9 eV.", "The onsets share the error of HSE06's gap. In our tests on crystals other than halides to which it gave 4 to 6 eV, HSE06 missed 14 measured band gaps by 0.4 eV on average, nearly always too narrow, and 28 edges of absorption by as much, either way."]}, "run_times": {"this_property": ["HSE06 single point with band energies (12 atoms, 36 k-points, bands at 4 k-points): 8 s on 16 vCPUs (AMD EPYC).", "r²SCAN single point with independent-particle optics (12 atoms, 90 k-points, 45-point k-mesh for the optics, 118 bands, k·p interpolation between the k-points): 95 s on 4 vCPUs (Intel Xeon).", "r²SCAN single point with independent-particle optics (12 atoms, 90 k-points, 1 k-point for the optics, 33 empty bands): 25 s on 4 vCPUs (Intel Xeon).", "Together these used 10 vCPU-minutes."]}}